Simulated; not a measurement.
{"formula": "Cs3ScNp2Se6", "space_group": "C2/m", "property": "effective masses", "method": {"name": "r²SCAN+rVV10 without spin–orbit coupling or phonons, as the bare bands' conductivity masses, averaged over each edge's carriers at 300 K", "program": "The DFT code and BoltzTraP2 26.3.1", "known_error": "We have no test on magnets or on f bands, whose masses depend strongly on the functional."}, "notes": ["A carrier's mass is the harmonic mean over directions.", "The distance to the next band is the least at one k-point, among the states within 0.1 eV of the edge.", "A density-of-states mass is that of one band with both spins which would hold as many carriers.", "The moments are held in their order, which a real crystal may have lost at 300 K. Another order, even of nearly the same energy, can halve or double a heavy mass.", "In reality an actinide's 5f bands are much changed by spin–orbit coupling and by correlation, which are left out, so the figures for any edge that is made of them are only a rough guide.", "Coordinates of k are in the reciprocal axes of the conventional cell.", "The remaining notes are on the crystal's structure and ground state.", "A partly filled 5f shell has several states in r²SCAN, and a calculation can end in one that is up to 0.1 eV per atom above the lowest, with another gap and another ranking of the magnetic orders.", "The ground state's moments on neptunium are the spins alone, without the orbital moments that spin–orbit coupling brings. The real moments on neptunium, and their order, may be quite different, or they may vanish.", "r²SCAN puts the filled 5f levels of neptunium too high and the empty ones too low, so the real gap may be much wider than r²SCAN's.", "The ground state's two gaps alone don't show whether spin–orbit coupling has inverted the bands.", "With spin–orbit coupling a gap in r²SCAN+rVV10 is usually too narrow, unless the bands are inverted, so it needn't be nearer the real one than the gap without.", "r²SCAN+rVV10 can choose the wrong magnetic order, or give one to a crystal that really has none."], "caution": "Some of these results are doubtful; see the notes after them.", "values": {"electron_mass_mₑ": 0.43, "electron_masses_by_direction_mₑ": {"along b": 0.35, "at 3° from a": 0.36, "at 3° from the normal to the ab plane": 0.71}, "electron_density_of_states_mass_mₑ": 0.68, "effective_density_of_conduction_states_at_300_K_per_cm3": 1.4e+19, "conduction_bottom_at": "zone-boundary point k = (0, 1, 0)", "distance_to_the_next_conduction_band_of_its_spin_eV": 0.38, "distance_to_the_conduction_bottom_of_the_other_spin_eV": 0.25, "hole_mass_mₑ": 0.94, "hole_masses_by_direction_mₑ": {"along a": 0.56, "along b": 0.77, "normal to the ab plane": 9.8}, "hole_density_of_states_mass_mₑ": 0.91, "effective_density_of_valence_states_at_300_K_per_cm3": 2.2e+19, "valence_top_at": "Γ", "distance_to_the_next_valence_band_of_its_spin_eV": 0.01, "distance_to_the_valence_top_of_the_other_spin_eV": 1.61}, "structure": {"cell": {"a": 7.343, "b": 12.715, "c": 8.636, "beta": 106.48}, "sites": [["Cs", "2a", 0, 0, 0], ["Cs", "4g", 0, 0.3296, 0], ["Sc", "2d", 0, 0.5, 0.5], ["Np", "4h", 0, 0.1663, 0.5], ["Se", "4i", 0.2471, 0, 0.6866], ["Se", "8j", 0.2191, 0.3424, 0.6846]], "relaxed_in": "r²SCAN+rVV10", "starting_structure": "a calculated one from the Alexandria database"}, "ground_state": {"method": "r²SCAN+rVV10", "program": "dft", "energy_above_hull_meV_per_atom": 14, "magnetic_order": "ferromagnetic", "kind_of_order_is_decided_in_this_method": false}, "notes_on_the_results": {"notes": ["The gap of these bands, 0.50 eV, is well under HSE06's, 1.41, so their edges may be other states than the real ones, or have other shapes.", "The remaining notes are on the crystal's structure and ground state.", "The magnetic order is undecided, since the lowest states are too close to rank with confidence.", "The gap depends on the order: in r²SCAN+rVV10 and on the same k-points, another state, with opposed spins and no net moment, has a gap that is 0.12 eV wider."]}, "run_times": {"this_property": ["r²SCAN+rVV10 single point with band energies, 6 runs (12 atoms, 100 k-points, spin-polarised): from 67 s (bands at 55 k-points) to 3.5 min (bands at 320 k-points) on 16 vCPUs (Intel Xeon), summing to 13 min.", "BoltzTraP2, band interpolation and Boltzmann transport (12 atoms, 7 bands, 625 irreducible k-points): 29 s on 4 vCPUs (AMD EPYC).", "Together these used 3.6 vCPU-hours."]}}